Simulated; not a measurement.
{"formula": "Hf", "space_group": "P6_3/mmc", "property": "sound speeds, the Debye temperature, and rough estimates of the thermal conductivity", "method": {"name": "Christoffel's equation for sound, starting from the crystal as relaxed in LAK", "program": "VASP 6.6.1", "run_in": "LAK", "by_quantity": ["Debye temperature, longitudinal speed of sound, transverse speed of sound: LAK, from the elastic constants"], "in_general": "The elastic constants, from strained cells in the ground state's own method, give the speeds and the Debye temperature. Cahill's model gives the conductivity of a glass, and Slack's formula a rough one for the crystal, with no scattering calculated and the anharmonicity guessed from Poisson's ratio. In our test on 51 measured crystals, with r²SCAN's elastic constants, Slack's was typically off by a factor of 2.6, either way. The ground state's own program gives the stresses. Our own scripts fit the elastic constants to them, and apply the published formulas."}, "values": {"longitudinal_sound_speed_of_a_polycrystal_in_km/s": 4.0, "shear_sound_speed_of_a_polycrystal_in_km/s": 2.31, "Debye_mean_of_the_sound_speeds_in_km/s": 2.56, "highest_sound_speed_in_any_direction_in_km/s": 4.22, "lowest_sound_speed_in_any_direction_in_km/s": 2.17, "acoustic_impedance_of_a_polycrystal_in_MRayl": 50.6, "Debye_temperature_from_the_elastic_constants_in_K": 267, "least_lattice_thermal_conductivity_at_300_K_by_Cahill's_model_in_W/(m_K)": 0.56, "lattice_thermal_conductivity_at_300_K_by_Slack's_formula_in_W/(m_K)": null}, "structure": {"cell": {"a": 3.25, "c": 5.125}, "sites": [["Hf", "2c", "1/3", "2/3", 0.25]], "relaxed_in": "LAK", "starting_structure": "a measured one from the Crystallography Open Database"}, "notes_on_the_results": {"notes": ["Sound, from the elastic constants by VASP's LAK: in a polycrystal 4.00 km/s lengthwise and 2.31 in shear, from a bulk modulus of 112 GPa, a shear modulus of 67.6 GPa and a density of 12.64 g/cm³. Its acoustic impedance is 50.6 MRayl.", "The three waves' speeds in km/s are 3.95, 2.35 and 2.17 along a; 4.22, 2.35 and 2.35 along c. Over all directions they range from 2.17 to 4.22.", "Debye temperature: 267 K, from a mean speed of 2.56 km/s, which is over the single crystal's directions and weights the slowest waves most.", "Cahill's model gives 0.56 W/(m K) at 300 K for the conductivity that its lattice would have as a glass, which is roughly the least that it could have.", "In LAK it is a metal, whose electrons carry and scatter heat, so Slack's estimate is left out."]}, "run_times": {"this_calculation": ["The learned potential PET-OMat, finite-difference Hessian to precondition DFT's relaxation, 4 runs (2 atoms): 1 to 11 s each on 4 vCPUs (AMD EPYC), summing to 24 s.", "VASP, LAK relaxation in a fixed cell for the elastic constants, 2 runs (2 atoms, 10,000 k-points, 1 step): 63 to 78 s each on 16 vCPUs.", "VASP, LAK relaxation in a fixed cell for the elastic constants, 2 runs (2 atoms, 10,000 k-points, 3 steps): 11 to 21 min each on 32 vCPUs (AMD EPYC).", "Together these used 17 vCPU-hours."]}}